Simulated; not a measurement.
{"step": "CH2CHC(CCH)CHC* + O* → CHCHC(CCH)CHC* + OH*", "face": "Ru(10-15)", "about": "Part of a network of reactions for the thermal atomic layer deposition of Ru on itself. The slab was cut from the crystal at rev-vdW-DF2's lattice (a = 2.711, c = 4.276 Å), and is 7.2 Å thick, with its lowest 50% of atoms held. It has narrow (0001) terraces, between steps of both close-packed sorts. In rev-vdW-DF2's tests of this slab with Cl, CO and an adatom, a finer k-mesh than the energies' moved an energy of adsorption by up to 0.01 eV (0.6%), a wider cell (where the site was the same) by 0.01 eV (0.6%), and more held layers by 0.13 eV (7.0%), where the percentages are of those energies' mean size.", "method": "Plane-wave PAW DFT in our DFT code. rev-vdW-DF2 made the structures and vibrations, from starts that learned potentials proposed, and r²SCAN+rVV10, optB88-vdW and RPBE are single points on those structures. optB88-vdW is close kin to rev-vdW-DF2, so their agreement shows little, and RPBE has no dispersion, so it binds large fragments too weakly. A star marks what is adsorbed. Each fragment is alone in its cell on a clean face, where a film that grows is crowded and rough. Energies are electronic, with no zero-point energy unless they say so. The slab is Ru80, with its lowest 40 atoms held, in a cell of 1.35 nm² by 22.5 Å, with a dipole correction. Its k-mesh is 2×2 shifted for structures and 3×3 for energies, which are extrapolated from a Gaussian smearing of 0.2 eV. Each energy had a search for lower electronic states. rev-vdW-DF2's also tested for a magnet, and the other methods have spin only where it found one. Wavenumbers are with the slab held still, so by the reduced mass the stretch of a bond to one of its atoms is too low, by up to about half where that atom is much the lighter. Reactants and products are each at their lowest found, and apart, from runs that aren't among those timed here. Atoms count as bonded within 1.22 times the sum of their covalent radii plus 0.1 Å, and hollows of different stacking aren't told apart.", "search": "The learned potential PET-MAD began 18 scans and 40 guesses with the bonds half made, and refined the lowest, which it also tried at 24 other places. Another learned potential climbed from 32 copies of the lowest tops. DFT tried 3 of the lowest paths, and a lower one may exist. Moves between sites and conformers are taken to be faster than the step. One calculator jumped between all these structures, which is the likely cause of any warning on its trajectory's energy.", "known_errors": ["Against 15 barriers of small molecules on Ru, Rh, Ir and NiAl, derived from measurements (three are those of functionals that match molecular beams, one of them RPBE), the mean absolute error was 0.41 eV (46% of the mean size) in rev-vdW-DF2, 0.50 (55%) in r²SCAN+rVV10, 0.35 (39%) in optB88-vdW and 0.16 (18%) in RPBE. On average rev-vdW-DF2 put the 7 from the gas 0.56 eV (77%) too low, the 5 splittings on the surface 0.29 eV (31%) too low and the 3 recombinations 0.28 eV (22%) too high. In rev-vdW-DF2, 29 differences between them of over 0.2 eV (0.87 on average) were 58% off, and 86% had the right sign. So rev-vdW-DF2 missed our pass mark (0.2 eV and 25%, with differences under 50% off and 85% right in sign). RPBE met it. Trends between faces are barely tested. No measured case had a halogen, a precursor or a large ligand, or was on Mo or a silicide.", "A random 162 steps were searched again on PET-MAD alone, about three times as hard and from another seed. In rev-vdW-DF2 its top was over 0.1 eV lower (about 14% of a typical barrier) in 24, and that much higher in 11. Only 10 of the lower ones were converged saddles that lead to the products, and those were at most 0.5 eV lower.", "As a test of the program alone, VASP made r²SCAN+rVV10 single points on the same structures for 1099 steps of smaller fragments without spin. Its barriers differed from our DFT code's by a mean 0.004 eV (0.6% of their mean size), and by at most 0.03."], "outcome": "The top is a saddle that was converged on DFT's forces, with a negative curvature along its mode. DFT relaxations from its two sides gave the structures before and after it. Those could stop at 0.05 eV/Å, so either may be a shelf and no true minimum.", "top_above_the_reactants_eV": {"rev-vdW-DF2": 1.73, "r²SCAN+rVV10": 1.8, "optB88-vdW": 1.83, "RPBE": 1.84, "range": "0.11 eV, 6% of their mean size (0.10 eV without RPBE)"}, "reaction_energy_eV": {"rev-vdW-DF2": 0.34, "r²SCAN+rVV10": 0.36, "optB88-vdW": 0.35, "RPBE": 0.3, "range": "0.06 eV, 18% of their mean size (0.02 eV without RPBE)", "signs": "agree"}, "rates": {"about": "By transition-state theory, at kT/h over the highest in free energy of the top and the two sides, with no tunnelling, diffusion or count of equivalent paths. Where two fragments meet, a constant is per site, and is to be multiplied by both coverages. The adsorbate's atoms vibrate harmonically on a rigid slab, with imaginary modes and those under 50 cm⁻¹ raised to that, which understates the entropy of what is loosely bound.", "°C": [200, 300, 400], "forward": {"rev-vdW-DF2_zero_point_change_to_the_top_eV": -0.17, "rev-vdW-DF2_prefactor_over_the_top_at_300_°C_per_s": "1.1e+13", "log10_rate_constant_per_s": {"rev-vdW-DF2": [-3.7, -0.7, 1.4], "r²SCAN+rVV10": [-4.4, -1.3, 0.9], "optB88-vdW": [-4.7, -1.6, 0.7], "RPBE": [-4.8, -1.6, 0.6], "range": [1.1, 0.9, 0.8], "range_without_RPBE": [1.0, 0.9, 0.7]}}, "backward": {"rev-vdW-DF2_zero_point_change_to_the_top_eV": -0.17, "rev-vdW-DF2_prefactor_over_the_top_at_300_°C_per_s": "5.2e+12", "log10_rate_constant_per_s": {"rev-vdW-DF2": [-0.3, 2.0, 3.6], "r²SCAN+rVV10": [-0.8, 1.6, 3.3], "optB88-vdW": [-1.3, 1.2, 2.9], "RPBE": [-1.9, 0.7, 2.5], "range": [1.6, 1.3, 1.1], "range_without_RPBE": [1.0, 0.8, 0.7]}}}, "in_rev-vdW-DF2": {"apart": {"CH2CHC(CCH)CHC*": "C to 3 Ru (×3); C to 1 Ru (×3); C to 2 Ru", "O*": "O to 2 Ru", "CHCHC(CCH)CHC*": "C to 3 Ru (×3); C to 1 Ru (×2); C to 2 Ru", "OH*": "O to 2 Ru"}, "along_the_path": {"before": {"eV_against_the_top_on_the_structures_mesh": -1.24, "parting_C10–H11_Å": 1.1, "forming_H11–O13_Å": 2.41, "bonded": "C to 3 Ru; C to 1 Ru (×3); C to 2 Ru (×3); O to 2 Ru"}, "top": {"eV_against_the_top_on_the_structures_mesh": 0.0, "parting_C10–H11_Å": 1.53, "forming_H11–O13_Å": 1.27, "bonded": "C to 3 Ru (×2); C to 1 Ru (×3); C to 2 Ru (×2); H to 1 Ru; O to 2 Ru"}, "after": {"eV_against_the_top_on_the_structures_mesh": -0.94, "parting_C10–H11_Å": 2.9, "forming_H11–O13_Å": 0.97, "bonded": "C to 3 Ru (×2); C to 1 Ru (×3); C to 2 Ru (×2); O to 2 Ru"}}, "at_the_top": {"bonds_to_the_slab_Å": {"C1–Ru(s)": [1.99, 2.07, 2.08], "C2–Ru(s)": [2.18], "C4–Ru(s)": [2.2], "C5–Ru(s)": [2.1, 2.38, 2.45], "C6–Ru(s)": [2.02, 2.22], "C8–Ru(s)": [2.3], "C10–Ru(s)": [2.14, 2.31], "H11–Ru(s)": [1.9], "O13–Ru(s)": [1.94, 2.09]}, "own_bonds_Å": {"C1–C2": 1.44, "C2–C4": 1.48, "C4–C5": 1.49, "C5–C6": 1.42, "C4–C8": 1.44, "C8–C10": 1.46}, "bader_charge_e": -2.11, "bader_charges_e": {"C1": -0.5, "C2": -0.09, "C4": -0.08, "C5": -0.29, "C6": -0.33, "C8": -0.08, "C10": -0.42, "O13": -0.92}, "work_function_eV": {"clean": 4.87, "with_it": 4.62}, "d_band_centre_of_the_bonded_atoms_when_clean_eV": -1.44, "largest_move_of_a_slab_atom_Å": 0.13, "wavenumbers_cm-1": "1656i 163 189 190 224 255 297 325 353 386 434 473 475 491 518 531 553 607 644 658 724 758 789 827 983 1003 1040 1068 1104 1156 1212 1236 1277 1353 1446 2940 2974 3000 3042", "structure_Å": "C1 0.00 0.00 0.01; C2 -0.89 0.42 1.06; H3 -1.15 -0.19 1.93; C4 -1.08 1.88 1.07; C5 0.03 2.56 0.35; C6 1.15 3.17 0.98; H7 1.12 3.29 2.08; C8 -2.18 2.65 1.58; H9 -1.93 3.65 1.97; C10 -3.56 2.20 1.69; H11 -3.73 0.68 1.82; H12 -4.17 2.52 2.55; O13 -4.21 -0.45 1.49; Ru(s) 0.25 1.47 -1.43; Ru(s) 0.51 -1.29 -1.43; Ru(s) -1.92 -0.15 -0.77; Ru(s) -2.17 2.57 -0.72; Ru(s) -0.07 4.15 -1.43; Ru(s) 2.28 4.41 -0.14; Ru(s) 2.53 1.78 -0.07; Ru(s) -4.41 3.61 0.07; Ru(s) -4.22 1.04 0.01; Ru(s) -3.81 -1.76 0.11"}}, "run_times": ["a search for a fragment's poses with the learned potential PET-MAD (92 atoms): 790 s on 16 vCPUs (Intel Xeon).", "a search for a step's saddles with the learned potential PET-MAD (93 atoms): 688 s on 16 vCPUs (Intel Xeon).", "rev-vdW-DF2 search for a saddle and its ends in our DFT code, with the learned potential PET-MAD choosing the steps (93 atoms): 1,388 s on 16 vCPUs (Intel Xeon).", "rev-vdW-DF2 relaxation of a slab in our DFT code (80 atoms): 45 s on 16 vCPUs (AMD EPYC).", "rev-vdW-DF2 single point on a slab in our DFT code, with a search for lower electronic states, 3 runs (80 to 93 atoms): 29 to 465 s each on 16 vCPUs (AMD EPYC).", "r²SCAN+rVV10 single point on a slab in our DFT code, with a search for lower electronic states, 2 runs (80 to 93 atoms): 156 to 460 s each on 16 vCPUs (AMD EPYC, Intel Xeon).", "optB88-vdW single point on a slab in our DFT code, with a search for lower electronic states, 2 runs (80 to 93 atoms): 54 to 72 s each on 16 vCPUs (AMD EPYC).", "RPBE single point on a slab in our DFT code, with a search for lower electronic states, 2 runs (80 to 93 atoms): 37 to 55 s each on 16 vCPUs (AMD EPYC).", "searches for saddles and their ends with a learned potential, and not DFT (93 atoms): 36 s on one shared H100.", "rev-vdW-DF2 force constants of an adsorbate by finite differences in our DFT code, 3 runs (93 atoms): 574 to 1,214 s each on 16 vCPUs (AMD EPYC)."]}